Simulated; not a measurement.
{"formula": "Sr2TeS", "space_group": "P4/mmm", "property": "refractive index and optical absorption", "method": {"name": "r²SCAN+rVV10 by independent particles, moved to HSE06's gap, without excitons, local fields, phonons or spin–orbit coupling", "program": "dft", "known_error": "In our tests on 54 crystals with direct gaps over 1.2 eV, it missed the refractive index measured below the gap by 3% on average, while Abbe numbers were about a quarter too high, and absorption near the edge was often only half the measured."}, "notes": ["If p, d or f levels of Te form a band edge, spin–orbit coupling mixes them, which can shrink the spread between polarisations.", "The onsets share the error of HSE06's gap. In our tests on 150 semiconductors to which it gave 1 to 4 eV, HSE06 missed the measured gap by 0.3 eV on average, and was up to about 1 eV too narrow in ionic ones.", "The remaining notes are on the crystal's structure and ground state.", "The gap in r²SCAN+rVV10 is typically 20 to 30% too narrow, by our tests.", "With spin–orbit coupling a gap in r²SCAN+rVV10 is usually too narrow, so it needn't be nearer the real one than the gap without."], "caution": "Some of these results are doubtful; see the notes after them.", "structure": {"cell": {"a": 4.51, "c": 6.38}, "sites": [["Sr", "1a", 0, 0, 0], ["Sr", "1d", 0.5, 0.5, 0.5], ["Te", "1b", 0, 0, 0.5], ["S", "1c", 0.5, 0.5, 0]], "relaxed_in": "r²SCAN+rVV10", "starting_structure": "a calculated one from the Open Quantum Materials Database"}, "values": {"refractive_index_at_long_wavelengths": 2.22, "electronic_permittivity": 4.91, "refractive_index_at_589_nm": 2.35, "refractive_index_at_589_nm_by_polarisation": {"across c": 2.35, "along c": 2.33}, "birefringence_at_long_wavelengths": 0.014, "birefringence_at_589_nm": 0.025, "abbe_number": null, "onset_of_direct_absorption_at_1_per_μm_eV": 3.01, "onset_above_band_gap_eV": 0.28, "onset_of_direct_absorption_at_10_per_μm_eV": 3.51, "direct_absorption_at_589_nm_per_μm": 0, "efficiency_of_an_ideal_solar_cell_0.5_μm_thick_by_direct_absorption_percent": 5.2}, "ground_state": {"method": "r²SCAN+rVV10", "program": "dft", "energy_above_hull_meV_per_atom": 106, "magnetic_order": "none"}, "notes_on_the_results": {"notes": ["Every transition is moved up by 0.43 eV, which makes the least direct gap 2.72 eV, as in HSE06. That is also its band gap.", "The transition across r²SCAN+rVV10's least direct gap, at Γ, is allowed: its Kane energy 2|p|²/m is 1.04 eV, as a mean over polarisations (1.6 across c and 0.00 along c). That is summed over the 2 transitions within about 0.03 eV of the lowest.", "Some polarisation reaches 1 per μm at 2.85 eV, and at 3.45 eV all of them do, a spread of 0.60 eV. By axis, it is first reached at 2.85 eV across c and 3.45 eV along c.", "Up to 10 eV, the mean ε₂, smoothed by 0.1 eV, has peaks of 7.0 at 5.9 eV and 7.2 at 6.6 eV.", "The mean index rises by 0.1172 from 656 to 486 nm, for an Abbe number of 11.5, which doesn't count, since the crystal absorbs at or near those wavelengths.", "Sunlight (AM1.5G) offers 3.8 mA/cm² above the band gap of 2.72 eV, of which a film 500 nm thick on a mirror, with no reflection at its front, absorbs 2.4. With only the radiative loss of a perfect absorber with that gap, a film's efficiency would be 5.2%.", "Spin–orbit coupling, which is left out, narrows the least direct gap by 0.24 eV, and may move the onsets by as much."]}, "run_times": {"this_property": ["HSE06 single point with band energies (4 atoms, 64 k-points, bands at 1 k-point): 5 s on 16 vCPUs (AMD EPYC).", "r²SCAN+rVV10 single point with independent-particle optics (4 atoms, 108 k-points, 55 bands, k·p interpolation between the k-points): 23 s on 4 vCPUs (Intel Xeon).", "r²SCAN+rVV10 single point with independent-particle optics (4 atoms, 108 k-points, 1 k-point for the optics, 19 empty bands): 9 s on 4 vCPUs (Intel Xeon).", "Together these used 3.5 vCPU-minutes."]}}